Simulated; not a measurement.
{"formula": "(N2H5)(H2PO4)", "space_group": "P2_12_12_1", "property": "relaxed structure and formation energy", "method": {"name": "r²SCAN+rVV10", "program": "dft", "known_error": "On molecular and organic crystals with hydrogen in our tests, none with a Hubbard U, it put 14 formation energies 0.1 eV per atom below their measured enthalpies, and made volumes 5% too small, on average. Its competing phases and elements may have used any of our builds. Put on one zero, their energies agreed within 0.13 meV per atom in nine of ten, but about one magnetic run in fifty ended in another state."}, "notes": ["A learned potential took the relaxation's first steps, and DFT finished it. No distortion of lower symmetry was looked for, except any that an order of spins or orbitals brings, so the crystal may be unstable against one.", "The hull is built from a list of measured and predicted phases of these elements, in the same method. Most of those were relaxed by a learned potential and then loosely by DFT, which in a few left the potential's cell as it was.", "The formation energy leaves out zero-point energy, which matters with so much hydrogen, and in our tests those of compounds rich in N–H bonds lay 0.06 to 0.19 eV per atom below their measured enthalpies.", "The cohesive energy is relative to free atoms, and not to free molecules.", "A label such as O1 counts that element's sites, in the structure's order.", "Our list of phases has no other structure of this formula, so none was compared.", "In a crystal of molecules, the gap in r²SCAN+rVV10 was typically 35 to 45% narrower than by G₀W₀ in our tests."], "structure": {"cell": {"a": 5.577, "b": 7.738, "c": 10.419}, "sites": [["P", "4a", 0.0927, 0.1845, 0.1512], ["O", "4a", 0.1378, 0.0761, 0.2758], ["O", "4a", 0.1904, 0.6885, 0.3598], ["O", "4a", 0.1897, 0.3653, 0.1732], ["O", "4a", 0.2017, 0.0962, 0.0349], ["N", "4a", 0.0488, 0.6503, 0.9068], ["N", "4a", 0.0943, 0.3058, 0.5953], ["H", "4a", 0.0054, 0.9871, 0.2962], ["H", "4a", 0.02, 0.9077, 0.917], ["H", "4a", 0.0635, 0.0468, 0.5722], ["H", "4a", 0.1375, 0.6304, 0.8204], ["H", "4a", 0.1637, 0.3159, 0.6856], ["H", "4a", 0.1798, 0.6631, 0.9798], ["H", "4a", 0.2452, 0.7739, 0.429]], "relaxed_in": "r²SCAN+rVV10", "before_relaxation": {"source": "a measured one from the Crystallography Open Database", "space_group": "P2_12_12_1", "cell": {"a": 5.674, "b": 7.819, "c": 10.634}, "sites": [["P", "4a", 0.0934, 0.1846, 0.1528], ["O", "4a", 0.1358, 0.0774, 0.2721], ["O", "4a", 0.1799, 0.6882, 0.3636], ["O", "4a", 0.1837, 0.3645, 0.178], ["O", "4a", 0.2098, 0.1035, 0.0399], ["N", "4a", 0.049, 0.6484, 0.9064], ["N", "4a", 0.09, 0.3019, 0.5969], ["H", "4a", 0.0039, 0.9839, 0.2942], ["H", "4a", 0.0259, 0.9015, 0.9114], ["H", "4a", 0.0647, 0.0448, 0.5761], ["H", "4a", 0.1375, 0.6284, 0.8229], ["H", "4a", 0.1593, 0.3106, 0.6834], ["H", "4a", 0.1751, 0.6582, 0.978], ["H", "4a", 0.2346, 0.768, 0.434]]}}, "values": {"formation_energy_eV_per_atom": -1.055, "energy_above_hull_meV_per_atom": 106, "cohesive_energy_eV_per_atom": 3.98, "band_gap_eV": 6.15, "gap_is_direct": true, "least_direct_gap_eV": 6.15, "density_g_per_cm3": 1.92, "volume_Å3_per_atom": 8.03, "magnetic_order": "none", "dimensions_of_bonding": 0, "is_polar": false, "nearest_neighbours_Å": {"N–H": 1.02, "O–H": 1.02, "P–O": 1.52}, "neighbours": {"P": "4 O (2 at 1.52, 1 at 1.57 and 1 at 1.58 Å)", "O1 and O2": "1 H at 1.02 to 1.03 Å and 1 P at 1.57 to 1.58 Å", "O3": "1 H at 1.47 Å (bonded to another atom) and 1 P at 1.52 Å", "O4": "1 P at 1.52 Å", "N1": "3 H (2 at 1.04 and 1 at 1.06 Å) and 1 N at 1.44 Å", "N2": "2 H at 1.02 Å (107° apart) and 1 N at 1.44 Å", "H1": "1 O at 1.03 Å, facing 1 O at 1.47 Å (O–H···O 178°)", "H2": "1 N at 1.02 Å, facing 1 O at 2.16 Å (N–H···O 152°)", "H3, H4 and H5": "1 N at 1.02 to 1.04 Å, facing 1 O at 1.76 to 1.99 Å (N–H···O 168 to 174°)", "H6": "1 N at 1.06 Å, facing 1 N at 1.76 Å (N–H···N 177°)", "H7": "1 O at 1.02 Å, facing 1 O at 1.52 Å (O–H···O 174°)"}, "lowest_mixture_of_other_formulas": [{"formula": "NH4H2PO4", "space_group": "Fdd2", "share_of_atoms": 0.571, "formation_energy_eV_per_atom": -1.296, "structure_is_from": "the Materials Project"}, {"formula": "(NH4)2HPO4", "space_group": "P2_1/c", "share_of_atoms": 0.381, "formation_energy_eV_per_atom": -1.097, "structure_is_from": "the Materials Project"}, {"formula": "N2", "space_group": "P4_2/mnm", "share_of_atoms": 0.048, "formation_energy_eV_per_atom": -0.047, "structure_is_from": "the Materials Project"}], "energy_above_that_mixture_meV_per_atom": 106}, "measured": ["Measured at an unlisted temperature: a = 5.674 Å, b = 7.819 Å and c = 10.634 Å (Acta Chemica Scandinavica 25, 1729, 1971; COD 1527594). The relaxed volume is 4.7% smaller. In the measured cell, the relaxed fractional coordinates put every atom within 0.10 Å of its measured place.", "Measured: volume 8.42 Å³/atom (diffraction)."], "notes_on_the_results": {"notes": ["The strongest bonds, judged by their lengths, form separate H₂PO₄ and N₂H₅ groups, and the shortest contact between those is O–H at 1.47 Å. That joins two of one kind of part, and not parts of different kinds. Between atoms other than H it is O–O at 2.51 Å.", "The formation energy is relative to black P (measured enthalpies usually start from red P or else from white P, which lies higher), O₂ molecules, N₂ molecules and H₂ molecules.", "The relaxed crystal is itself among the listed phases, one from the Materials Project, and the Materials Project or the COD lists a sample in its space group.", "No moments survive from a start with parallel spins.", "The band gap is direct, at Γ. The valence bands are as high at the zone-boundary point k = (0, 0, 0.5), to within 0.01 eV. Here k is in the reciprocal axes of the conventional cell."]}, "run_times": {"relaxation_and_ground_state": ["The learned potential PET-MAD, first guess at the structure, which DFT may not use (56 atoms): 21 s on 4 vCPUs (Intel Xeon).", "r²SCAN+rVV10 single point (56 atoms, 24 k-points, spin-polarised): 12 s on 16 vCPUs (AMD EPYC).", "r²SCAN+rVV10 relaxation, 2 runs (56 atoms): 19 s (90 k-points, 2 steps) and 23 s (24 k-points, 12 steps) on 16 vCPUs (AMD EPYC).", "r²SCAN+rVV10 single point with band energies, 2 runs (56 atoms, 24 k-points): 15 s (bands at 19 k-points) and 32 s (bands at 58 k-points) on 16 vCPUs.", "Together these used 28 vCPU-minutes."]}}